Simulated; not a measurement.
{"material": "amorphous Ti₄₈La₃₅Hf₁₇ oxide", "nominal_atomic_percent": {"Hf": 6.02, "La": 12.39, "O": 64.6, "Ti": 16.99}, "how_its_cells_were_made": "The learned potential PET-MAD-S 1.6 cooled 6 melts of about 99 atoms (starting temperature 3800 to 4200 K) at 84 to 91 K/ps, with its pressure corrected to DFT's, to 45% of their starting temperature, and then to 300 K in a few ps. VASP, in r²SCAN+rVV10 without spin, then relaxed each glass's atoms and volume at 0 K. Springs kept the hot anions from pairing. So fast a quench leaves more disorder than a real glass has, and the composition may really crystallise or unmix.", "cell": "Number 3 of 6. One cell's values scatter about the glass's.", "atoms_in_the_cell": {"Hf": 6, "La": 12, "O": 62, "Ti": 16}, "structure": {"method": "A learned potential's quench, last relaxed in r²SCAN+rVV10 by our DFT code.", "cubic_cell_side_angstrom": 10.881, "positions_angstrom": {"Hf": [[8.59, 2.71, 7.76], [6.77, 6.2, 7.31], [3.16, 0.99, 8.3], [1.97, 8.86, 5.92], [7.15, 8.95, 5.4], [8.76, 0.53, 10.37]], "La": [[1.92, 5.71, 0.03], [3.47, 8.53, 1.75], [3.96, 0.34, 4.48], [9.36, 8.68, 8.22], [1.3, 1.72, 1.55], [4.45, 3.81, 2.52], [6.44, 6.02, 10.84], [3.96, 6.58, 4.99], [1.19, 4.45, 6.76], [7.69, 8.95, 1.89], [10.73, 0.61, 6.06], [10.01, 7.14, 4.6]], "O": [[9.52, 2.75, 5.95], [3.73, 1.46, 2.22], [7.63, 7.72, 3.89], [5.2, 2.51, 4.39], [8.29, 7.59, 6.48], [8.52, 1.35, 1.48], [2.65, 4.57, 4.88], [7.63, 10.2, 9.06], [9.63, 9.6, 0.07], [10.54, 6.27, 7.63], [6.86, 10.86, 0.44], [1.52, 10.28, 1.89], [10.07, 8.73, 2.73], [5.22, 6.51, 8.6], [0.21, 5.92, 2.25], [10.26, 3.69, 8.57], [7.85, 2.58, 3.65], [10.5, 1.41, 10.84], [6.21, 4.15, 9.31], [1.38, 7.12, 4.88], [2.95, 7.41, 7.03], [3.41, 7.88, 10.03], [5.38, 10.22, 2.67], [6.8, 1.95, 6.92], [0.03, 4.7, 4.6], [1.46, 2.05, 7.61], [10.4, 1.4, 3.7], [5.54, 9.19, 8.27], [2.02, 3.82, 2.31], [4.35, 10.36, 0.18], [9.8, 1.05, 8.39], [8.16, 10.24, 6.68], [5.62, 5.2, 4.17], [5.84, 2.39, 0.77], [7.67, 2.05, 9.52], [6.7, 4.53, 1.98], [4.08, 2.83, 9.06], [1.33, 7.89, 0.84], [9.5, 3.87, 2.3], [6.38, 8.33, 10.86], [5.35, 0.74, 8.88], [5.84, 7.49, 6.03], [5.73, 10.36, 5.93], [4.19, 5.04, 10.75], [10.38, 5.98, 10.39], [2.55, 5.11, 8.55], [2.02, 1.04, 9.92], [5.21, 4.63, 6.85], [8.35, 6.58, 1.61], [8.02, 6.7, 8.96], [2.96, 9.89, 7.73], [8.45, 4.27, 0.09], [10.87, 9.08, 6.4], [3.0, 6.21, 2.64], [1.85, 10.84, 5.37], [1.15, 3.45, 10.57], [3.39, 8.87, 4.38], [8.33, 5.24, 4.45], [8.14, 4.65, 7.48], [5.7, 7.1, 2.24], [7.99, 10.38, 3.95], [4.01, 1.78, 6.55]], "Ti": [[3.91, 8.19, 8.39], [7.93, 3.23, 1.48], [5.92, 9.8, 10.01], [6.85, 6.05, 3.22], [0.2, 9.17, 1.32], [9.69, 5.48, 1.17], [0.57, 2.19, 9.43], [8.7, 1.03, 3.29], [5.33, 2.91, 6.1], [9.3, 3.77, 4.32], [5.82, 2.47, 9.78], [1.61, 5.2, 3.41], [4.28, 4.74, 8.88], [9.51, 5.44, 8.78], [6.54, 0.04, 7.45], [5.15, 0.55, 1.37]]}}, "density": {"method": "The volume that VASP's r²SCAN+rVV10 gave after the learned potential's quench.", "known_error": "It was 4% from the measured density (root mean square) in 45 oxide glasses and dense films.", "g_per_cm3": 5.79}, "thermal_conductivity": {"method": "Calculated by the harmonic theory of Allen and Feldman, in r²SCAN+rVV10 without spin, by our plane-wave PAW DFT code. That relaxed the cell's atoms again at its volume, to 0.003 eV/Å, and found its force constants by perturbation theory, at 500 eV and Γ. They were interpolated to 4×4×4 wavevectors, with the long-ranged forces of the Born charges. A mode's diffusivity sums its couplings to the others by the heat flux, and we gave that sum's delta function a Gaussian's standard deviation of 1.1 meV, which is four spacings of the lower half of the modes. The modes have Bose–Einstein statistics, and the structure is frozen at every temperature. Anharmonicity, the long free paths of sound waves, any electrons' heat and a film's interfaces are left out.", "known_error": "It usually reads low, and it failed its check on films. For about 55 bulk oxide glasses at room temperature, it gave a median 0.8 of the measured value, and 0.65 to 1.1 for eight in ten. About a quarter of those were measured as diffusivities, which we multiplied by our own heat capacities. For 19 oxide and nitride films the median was 0.8 too, but that range was 0.5 to 1.6, and it predicted the changes between one laboratory's films no better than assuming none. In–Zn and In–Ga–Zn oxides read 0.45 to 0.75, and no oxide of Hf or Zr could be checked. Other temperatures are nearly unchecked, and the cold values can be much lower still, as Si₃N₄'s was at 100 K.", "at_300_k_w_per_m_k": 0.786, "along_x_y_and_z_at_300_k_w_per_m_k": [0.776, 0.81, 0.772], "by_temperature_w_per_m_k": {"100 K": 0.391, "150 K": 0.538, "200 K": 0.647, "250 K": 0.728, "300 K": 0.786, "400 K": 0.86, "500 K": 0.902, "600 K": 0.927}}, "dielectric_response": {"method": "Perturbation theory in r²SCAN+rVV10 by our DFT code, on a shifted 2×2×2 mesh, with the ions' part from the harmonic modes at Γ. One soft mode can dominate that part in a cell.", "known_error": "These weren't themselves checked against measurements. In 356 oxide cells both constants were a median 2% above those of a method in VASP, whose static constant erred by about 25% against measured oxides. That one was 1.6 to 1.8 times too high for five of nine films with much La or Zr, and only 0.4 to 0.6 of the four highest measured constants, those of Nb₂O₅, SrTa₂O₆, LaLuO₃ and a bismuth borate.", "electronic_dielectric_constant": 4.54, "static_dielectric_constant": 22.5, "mean_born_charges_e": {"Hf": 5.11, "La": 4.35, "O": -2.48, "Ti": 4.43}}, "run_times": ["r²SCAN+rVV10 relaxation, perturbation theory with a field and Allen–Feldman sums in our DFT code (96 atoms): 603 s on 16 vCPUs (AMD EPYC)."]}